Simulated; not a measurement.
{"formula": "MnFe2", "space_group": "Immm", "property": "magnetic ground state among collinear orders", "method": {"name": "r²SCAN", "program": "dft", "known_error": "On metals of V to Ni other than oxides and halides in our tests, it told rightly whether a magnet has a net moment or is an antiferromagnet in 82 of 96, made strong magnets' net moments 14% too large on average, and gave moments to 13 of 22 that have no magnetic order. Its competing phases and elements may have used any of our builds. Put on one zero, their energies agreed within 0.13 meV per atom in nine of ten, but about one magnetic run in fifty ended in another state."}, "notes": ["The moments are spins alone, and a site's is that within a sphere whose radius is about 0.4 of its atom's shortest bond.", "r²SCAN puts the magnetic metals Cr, Fe and Co too low in energy beside many of their compounds, so one that has been made can seem unstable, most of all where that element is among its competing phases.", "Plain r²SCAN's moments in the antiferromagnetic metals that we tested were about right where the measured ones are large, but 1 to 2 μB too high where those are about 2 μB or less. Plain r²SCAN also gives moments, small or large, to many metals that have no magnetic order.", "r²SCAN's large moments on Mn made several metals' volumes over 5% too large in our tests."], "caution": "Some of these results are doubtful; see the notes after them.", "values": {"magnetic_order": "antiferromagnetic", "kind_of_order_is_decided_in_this_method": true, "net_moment_μB_per_formula_unit": 0.0, "site_moments_μB": {"Mn": [3.4, -3.4], "Fe": [2.75, -2.75]}, "list_of_orders": [{"order": "parallel spins", "energy_meV_per_magnetic_atom": 0}, {"order": "the ground state's order (spins opposed in none of the Fe–Fe pairs at 2.57 Å, none of the Fe–Mn pairs at 2.59 Å and half at 2.67 Å)", "energy_meV_per_magnetic_atom": 4.6}, {"order": "Fe opposed to Mn (spins opposed in none of the Fe–Fe pairs at 2.57 Å, all of the Fe–Mn pairs at 2.59 Å and all at 2.67 Å)", "energy_meV_per_magnetic_atom": 91}, {"order": "spins opposed in all of the Fe–Fe pairs at 2.57 Å, all of the Fe–Mn pairs at 2.59 Å and half at 2.67 Å", "energy_meV_per_magnetic_atom": 179}]}, "structure": {"cell": {"a": 2.554, "b": 3.865, "c": 7.582}, "sites": [["Mn", "2a", 0, 0, 0], ["Fe", "4i", 0, 0, 0.3384]], "relaxed_in": "r²SCAN", "starting_structure": "a calculated one from the Alexandria database"}, "ground_state": {"method": "r²SCAN", "program": "dft", "energy_above_hull_meV_per_atom": 140}, "notes_on_the_results": {"notes": ["By their coarse meshes of k-points, the list's energies can be several meV off.", "Spins are parallel out to 2.57 Å, and opposed in half of the Fe–Mn pairs at 2.62 Å and in half of the Fe–Fe pairs at 2.68 Å. The spins form (010) layers 1.9 Å apart, two up and two down.", "This is the lowest state found from 16 collinear starts. The list's distances and energies, per Mn or Fe atom, are from rougher runs with fewer k-points, on the structure relaxed from parallel spins. With the two compared states relaxed and with the full k-points, this state lies 11.5 meV per Mn or Fe atom below parallel spins. The list leaves out further states, from +113 up.", "By our own fit to the orders' energies, the couplings compete. So a non-collinear order, which this search leaves out, may be lower.", "In its magnetic order, a distortion shifts atoms by up to 0.02 Å, which is averaged out in the structure that is given."]}}